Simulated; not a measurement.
{"subject": "Diffusion of one Rh adatom at an A step (with a square microfacet) of Ir(111)", "series": ["Adatoms at an A step (with a square microfacet) of Ir(111), in which the adatom changes", "Rh adatoms at an A step (with a square microfacet) of metals' close-packed faces, in which the substrate's metal changes"], "substrate": "The cell has Ir₈₀ and one adatom, in 10.84 × 11.18 Å at 90°, and is 24.3 Å high. It was cut from the fcc crystal (a = 3.834 Å in r²SCAN+rVV10), with close-packed rows along x, and its lowest 40 atoms are held. The slab is the vicinal (3 2 2) face, whose straight steps have no kinks and lie only four or five rows apart. The clean slab was relaxed in each semilocal method, also from one random shake, which found nothing lower by over 0.02 eV. No other reconstruction was tried, whatever the real face does.", "method": {"r²SCAN+rVV10": "Plane-wave PAW in the DFT code, with a cutoff of 570 eV (the middle of a smooth one), 3 × 3 k-points centred on Γ, Gaussian smearing of 0.15 eV extrapolated to zero, and a dipole correction. Spin is collinear, with a free moment. Each site and saddle is converged to 0.03 eV/Å on DFT's own forces, and each saddle's DFT curvature along its path is negative or nearly zero, unless a doubt says otherwise. Forces had an SCF tolerance of 1e-6 eV an atom, which is looser than the default. Each energy had the default, and the program's search for lower electronic states.", "PBEsol": "Converged in the same way at its own lattice constant (-0.1%), with a cutoff of 420 eV. Its points began at r²SCAN+rVV10's, and it had no search of its own for other sites or paths.", "RPBE": "Converged in the same way at its own lattice constant (+1.4%), with a cutoff of 420 eV. Its points began at r²SCAN+rVV10's, and it had no search of its own for other sites or paths.", "search": "The learned potential PET-MAD-S v1.6.0, corrected to this case's 37 r²SCAN+rVV10 points, proposed the structures. From 18 unlike places it found 7 sites and traced 3 paths between sites, and 5 exchanges with one surface atom, of which DFT followed the lowest if it came within about 0.6 eV of the hops. Every energy here is DFT's, but which sites a saddle joins, and the stability of each point in other directions, rest on that corrected potential.", "left_out": "The energies have no zero-point or thermal part, and no spin–orbit coupling. The cell is neutral, and the surface has no defects but those named."}, "known_errors": ["Against 5 measured barriers along steps, r²SCAN+rVV10's median error is 35% (0.27 eV), and against 10 measured Ehrlich–Schwoebel barriers it is 0.15 eV (120% of their mean size), with 0.68 eV the worst. PBEsol's are 39% and 136%, and RPBE's 30% and 98%. Always guessing the median measured value would err by 18% and 0.05 eV (44%), so both miss our marks. It was noticed afterwards that one measured descent probably counts from a trap at the step's brink. Counted so, r²SCAN+rVV10's median error falls to 0.10 eV (85%), which still misses. Real steps have kinks, at which descent can be easier. On flat faces, mostly of metals, r²SCAN+rVV10's barriers have a median error of 26% against 87 measurements, which misses our mark of 20%.", "Against 26 measured adsorption energies of metal atoms, nearly all on metals, r²SCAN+rVV10's median error is 26% (0.53 eV; always guessing the measured median gives 15%), and it binds too strongly in 21. That misses our mark of 10%.", "A harder search from other starts, begun on another potential, was made for 7 random cases of this sort (1 slower one had not ended, and may do worse). It changed none of 27 barriers by over 0.03 eV, and 1 more had a value in only one of the searches. Rearranged structures are only met by chance, and it met one over 0.1 eV below the usual search's lowest in none of those cases.", "In 4 random cases at steps, one more layer with a finer k-mesh and more vacuum changed barriers by a mean of 0.02 eV (4% of their mean size) and at most 0.05 eV, and adsorption energies by a mean of 0.01 eV (1% or less of their mean size) and at most 0.01 eV. It changed one case's Ehrlich–Schwoebel barriers by more, from +0.09 to -0.06 eV by a hop, and from -0.07 to -0.16 by exchange. Wider terraces weren't tried. "], "meanings": "An adsorption energy is from the clean slab and the free atom, and is negative where the atom binds. The terrace's hop runs along the step, between the first and second rows behind the edge's own. A barrier for descending counts from the lowest site at the brink, or from the terrace's if the brink has none. An Ehrlich–Schwoebel barrier is the descent's saddle less that of the terrace's hop. In an exchange the adatom takes the place of an atom of the edge, and pushes it out to the step's foot. Exchange on the terrace and along the foot isn't covered, though on some (100) faces it is the terrace's easier move.", "energies_eV": {"barrier for hopping on the terrace": {"r²SCAN+rVV10": 0.211, "PBEsol": 0.237, "RPBE": 0.208}, "barrier for hopping along the step's foot": {"r²SCAN+rVV10": 0.983, "PBEsol": 1.021, "RPBE": 0.899}, "barrier for descending by a hop": {"r²SCAN+rVV10": 0.544, "PBEsol": 0.617, "RPBE": 0.512}, "Ehrlich–Schwoebel barrier, by a hop": {"r²SCAN+rVV10": 0.077, "PBEsol": 0.076, "RPBE": 0.002}, "barrier for descending by exchange": {"r²SCAN+rVV10": 0.752, "PBEsol": 0.854, "RPBE": 0.79}, "Ehrlich–Schwoebel barrier, by exchange": {"r²SCAN+rVV10": 0.284, "PBEsol": 0.313, "RPBE": 0.28}, "energy at the step's foot, from the terrace": {"r²SCAN+rVV10": -1.493, "PBEsol": -1.513, "RPBE": -1.234}, "adsorption energy at the step's foot": {"r²SCAN+rVV10": -5.982, "PBEsol": -6.755, "RPBE": -5.189}}, "agreement_between_methods": ["The barrier for hopping along the step's foot spans 0.122 eV among these 3 methods, or 13% of their mean size.", "The adsorption energy at the step's foot spans 1.566 eV among these 3 methods, or 26% of their mean size.", "Of descent by a hop and descent by exchange, descent by a hop is lower in r²SCAN+rVV10, PBEsol and RPBE.", "They agree on the sign of each energy that more than one of them gives."], "rates_per_second": {"about": "At 25, 100, 250 and 400 °C, for crossing one copy of that saddle from the site that its barrier counts from, by transition-state theory with no tunnelling or recrossing. Every method takes r²SCAN+rVV10's prefactors, which treat the adatom alone, on a held slab, as a quantum harmonic oscillator. The prefactors haven't been checked against measurements, and an error of 0.1 eV in a barrier changes a rate 49-fold at 25 °C and 5.6-fold at 400 °C.", "hopping on the terrace": {"prefactor": "2.8e12, 2.7e12, 2.7e12, 2.7e12 (from vibrations of 2.9, 3.1 and 6.0 THz at the site, and 3.3 and 5.9 THz across the saddle)", "r²SCAN+rVV10": "7.5e8, 3.9e9, 2.5e10, 7.2e10", "PBEsol": "2.7e8, 1.7e9, 1.4e10, 4.6e10", "RPBE": "8.4e8, 4.3e9, 2.7e10, 7.6e10", "fastest_over_slowest": "3.1, 2.5, 1.9, 1.6"}, "hopping along the step's foot": {"prefactor": "6.1e12, 6.1e12, 6.0e12, 6.0e12 (from vibrations of 3.9, 3.9 and 5.9 THz at the site, and 2.5 and 6.1 THz across the saddle)", "r²SCAN+rVV10": "1.5e-4, 3.2e-1, 2.0e3, 2.6e5", "PBEsol": "3.4e-5, 9.8e-2, 8.8e2, 1.4e5", "RPBE": "3.9e-3, 4.4e0, 1.3e4, 1.1e6", "fastest_over_slowest": "1.2e2, 44, 15, 8.2"}, "descending by a hop": {"prefactor": "2.4e12, 2.4e12, 2.4e12, 2.4e12 (from vibrations of 2.8, 3.0 and 6.4 THz at the site, and 3.8 and 6.0 THz across the saddle)", "r²SCAN+rVV10": "1.5e3, 1.1e5, 1.4e7, 2.0e8", "PBEsol": "8.9e1, 1.1e4, 2.7e6, 5.7e7", "RPBE": "5.3e3, 2.9e5, 2.8e7, 3.5e8", "fastest_over_slowest": "60, 26, 10, 6.1"}, "descending by exchange": {"prefactor": "2.8e12, 2.7e12, 2.7e12, 2.7e12 (assumed to be that for hopping on the terrace, so these rates may be tenfold off or more)", "r²SCAN+rVV10": "5.4e-1, 1.9e2, 1.6e5, 6.4e6", "PBEsol": "1.0e-2, 8.0e0, 1.6e4, 1.1e6", "RPBE": "1.2e-1, 5.9e1, 6.7e4, 3.3e6", "fastest_over_slowest": "53, 24, 9.6, 5.8"}}, "sites_and_saddles_in_r²SCAN+rVV10": {"terrace site": {"nearest_neighbours_A": "1 Ir at 2.47, 2 Ir at 2.48", "distance_beyond_the_edge's_row_A": -2.98, "height_over_the_edge's_row_A": 1.92, "most_displaced_atom_of_the_slab": "Ir, by 0.13 Å", "adatom's_Bader_charge_e": 0.1, "adatom's_Hirshfeld_moment_muB": 0.77, "cell's_moment_muB": 1.8, "change_in_the_work_function_eV": -0.48, "atoms_around_the_adatom_A": "Rh 0.00 0.00 0.00; Ir 1.45 -1.16 -1.64; Ir -1.45 -1.16 -1.64; Ir 0.00 1.29 -2.12; Ir 0.00 -3.33 -1.28; Ir 2.72 1.19 -2.14; Ir -2.72 1.19 -2.14; Ir 0.00 -0.77 -3.97"}, "saddle on the terrace": {"energy_over_the_terrace_site_eV": 0.211, "nearest_neighbours_A": "1 Ir at 2.43, 1 Ir at 2.44", "distance_beyond_the_edge's_row_A": -3.37, "height_over_the_edge's_row_A": 2.01, "most_displaced_atom_of_the_slab": "Ir, by 0.13 Å", "adatom's_Bader_charge_e": 0.14, "adatom's_Hirshfeld_moment_muB": 1.05, "cell's_moment_muB": 1.74, "change_in_the_work_function_eV": -0.51, "adatom's_rough_share_of_the_motion_along_the_path": 0.96, "atoms_around_the_adatom_A": "Rh 0.00 0.00 0.00; Ir 0.78 -1.58 -1.67; Ir -0.69 0.89 -2.16; Ir -1.99 -1.47 -1.66; Ir 2.03 0.78 -2.11; Ir -0.66 -3.72 -1.30; Ir -3.39 0.79 -2.16; Ir 3.44 -1.49 -1.70; Ir 0.71 3.13 -2.63"}, "site at the brink": {"energy_over_the_terrace_site_eV": -0.257, "nearest_neighbours_A": "2 Ir at 2.46, 1 Ir at 2.51", "distance_beyond_the_edge's_row_A": -0.61, "height_over_the_edge's_row_A": 1.96, "most_displaced_atom_of_the_slab": "Ir, by 0.07 Å", "adatom's_Bader_charge_e": 0.05, "adatom's_Hirshfeld_moment_muB": 0.54, "cell's_moment_muB": 1.16, "change_in_the_work_function_eV": -0.54, "atoms_around_the_adatom_A": "Rh 0.00 0.00 0.00; Ir 1.39 -1.03 -1.75; Ir -1.40 -1.03 -1.75; Ir 0.00 1.27 -2.17; Ir 2.73 1.22 -2.20; Ir -2.73 1.22 -2.20; Ir 0.00 -0.81 -4.02"}, "saddle of the descent by a hop": {"energy_over_the_terrace_site_eV": 0.288, "nearest_neighbours_A": "2 Ir at 2.39", "distance_beyond_the_edge's_row_A": 0.89, "height_over_the_edge's_row_A": 1.76, "most_displaced_atom_of_the_slab": "Ir, by 0.12 Å", "adatom's_Bader_charge_e": 0.08, "adatom's_Hirshfeld_moment_muB": 1.14, "cell's_moment_muB": 1.88, "change_in_the_work_function_eV": -0.51, "adatom's_rough_share_of_the_motion_along_the_path": 0.99, "atoms_around_the_adatom_A": "Rh 0.00 0.00 0.00; Ir -1.44 0.49 -1.84; Ir 1.44 0.49 -1.84; Ir 0.00 2.71 -2.30; Ir -1.36 -1.57 -3.55; Ir 1.36 -1.57 -3.55; Ir 0.00 0.70 -4.13"}, "saddle of the descent by exchange": {"energy_over_the_terrace_site_eV": 0.495, "nearest_neighbours_A": "1 Ir at 2.34, 1 Ir at 2.52, 1 Ir at 2.53", "distance_beyond_the_edge's_row_A": -0.27, "height_over_the_edge's_row_A": 1.25, "most_displaced_atom_of_the_slab": "Ir, by 1.50 Å, with its neighbours 1 Rh at 2.34, 1 Ir at 2.40, 1 Ir at 2.42 Å", "adatom's_Bader_charge_e": 0.05, "adatom's_Hirshfeld_moment_muB": 0.58, "cell's_moment_muB": 1.78, "change_in_the_work_function_eV": -0.2, "adatom's_rough_share_of_the_motion_along_the_path": 0.25, "atoms_around_the_adatom_A": "Rh 0.00 0.00 0.00; Ir -1.32 -1.73 -0.87; Ir 0.85 1.75 -1.60; Ir 2.20 -0.48 -1.15; Ir -1.86 1.69 -1.54; Ir 0.85 -0.32 -3.39; Ir -3.37 -0.50 -1.14; Ir -1.85 -0.33 -3.36; Ir -0.46 -2.67 -2.93"}, "site at the step's foot": {"energy_over_the_terrace_site_eV": -1.493, "nearest_neighbours_A": "2 Ir at 2.54, 2 Ir at 2.63, 1 Ir at 2.73", "distance_beyond_the_edge's_row_A": 2.3, "height_over_the_edge's_row_A": 0.01, "most_displaced_atom_of_the_slab": "Ir, by 0.06 Å", "adatom's_Bader_charge_e": 0.1, "adatom's_Hirshfeld_moment_muB": 0.0, "change_in_the_work_function_eV": -0.19, "atoms_around_the_adatom_A": "Rh 0.00 0.00 0.00; Ir -1.39 0.13 -2.12; Ir 1.39 0.13 -2.12; Ir -1.36 2.20 -0.45; Ir 1.36 2.20 -0.45; Ir 0.00 -2.12 -1.73; Ir 0.00 2.45 -2.70; Ir -2.72 -2.14 -1.78; Ir 2.72 -2.14 -1.78"}, "saddle along the step's foot": {"energy_over_the_terrace_site_eV": -0.51, "nearest_neighbours_A": "1 Ir at 2.42, 1 Ir at 2.67, 1 Ir at 2.71, 1 Ir at 2.81", "distance_beyond_the_edge's_row_A": 2.82, "height_over_the_edge's_row_A": -0.05, "most_displaced_atom_of_the_slab": "Ir, by 0.15 Å", "adatom's_Bader_charge_e": 0.13, "adatom's_Hirshfeld_moment_muB": 0.4, "cell's_moment_muB": 0.52, "change_in_the_work_function_eV": -0.21, "adatom's_rough_share_of_the_motion_along_the_path": 0.98, "atoms_around_the_adatom_A": "Rh 0.00 0.00 0.00; Ir -0.17 0.70 -2.31; Ir 1.19 -1.60 -1.77; Ir -0.15 2.65 -0.51; Ir -1.49 -1.59 -1.77; Ir 2.57 0.66 -2.18; Ir -2.89 0.66 -2.19; Ir 2.56 2.75 -0.50; Ir -2.88 2.75 -0.50; Ir -0.16 -3.95 -1.35"}}, "clean_surface": {"work_function_eV": {"r²SCAN+rVV10": 5.49, "PBEsol": 5.48, "RPBE": 5.22}}, "free_atom": {"moment_muB": {"r²SCAN+rVV10": 3.0, "PBEsol": 3.0, "RPBE": 3.0}}, "run_times": ["r²SCAN+rVV10 relaxation of a bulk metal in the DFT code (1 atoms): 12 s on 8 vCPUs (AMD EPYC).", "r²SCAN+rVV10 relaxation of a clean slab (80 atoms): 1,100 s on 16 vCPUs (AMD EPYC).", "search for sites and paths on the learned potential PET-MAD-S v1.6.0 (81 atoms): 635 s on 8 vCPUs (AMD EPYC).", "r²SCAN+rVV10 single points that steer the search in the DFT code, 7 runs (81 atoms): 355 to 1,543 s each on 16 vCPUs (AMD EPYC, AMD EPYC 9755, Intel Xeon).", "search for sites and paths on the learned potential PET-MAD-S v1.6.0, corrected to the DFT points so far, 4 runs (81 atoms): 228 to 405 s each on 8 vCPUs (AMD EPYC, Intel Xeon).", "r²SCAN+rVV10 points that settle a minimum, and its search for lower states, in the DFT code, 4 runs (81 atoms): 1,263 to 2,017 s each on 16 vCPUs (AMD EPYC, Intel Xeon).", "r²SCAN+rVV10 points that settle a saddle, and its search for lower states, in the DFT code, 3 runs (81 atoms): 1,379 to 4,594 s each on 16 vCPUs (AMD EPYC, Intel Xeon).", "convergence of a site or saddle in the DFT code, with no result as it ran out of memory: 1,603 s on 16 vCPUs (Intel Xeon 6975P-C).", "r²SCAN+rVV10 points that settle a saddle, and its search for lower states, in the DFT code (81 atoms): 1,750 s on 32 vCPUs (Intel Xeon).", "r²SCAN+rVV10 single point of a clean slab, with the search for lower states, in the DFT code (80 atoms): 826 s on 16 vCPUs (AMD EPYC).", "r²SCAN+rVV10 states of a free atom in the DFT code (1 atoms): 56 s on 8 vCPUs (AMD EPYC).", "r²SCAN+rVV10 single points for the adatom's vibrations in the DFT code, 6 runs (81 atoms): 352 to 3,417 s each on 16 vCPUs (AMD EPYC, AMD EPYC 9755, Intel Xeon, Intel Xeon 6975P-C).", "PBEsol relaxation of a bulk metal in the DFT code (1 atoms): 8 s on 8 vCPUs (AMD EPYC).", "PBEsol relaxation of a clean slab, 2 runs (80 atoms): 39 to 290 s each on 16 vCPUs (AMD EPYC).", "PBEsol single point of a clean slab, with the search for lower states, in the DFT code (80 atoms): 305 s on 16 vCPUs (AMD EPYC).", "PBEsol states of a free atom in the DFT code (1 atoms): 15 s on 8 vCPUs (AMD EPYC).", "PBEsol points that settle a minimum, and its search for lower states, in the DFT code, 3 runs (81 atoms): 347 to 655 s each on 16 vCPUs (AMD EPYC, Intel Xeon).", "PBEsol points that settle a saddle, and its search for lower states, in the DFT code, 4 runs (81 atoms): 754 to 1,790 s each on 16 vCPUs (AMD EPYC, Intel Xeon, Intel Xeon Platinum 8488C).", "RPBE relaxation of a bulk metal in the DFT code (1 atoms): 9 s on 8 vCPUs (AMD EPYC).", "RPBE relaxation of a clean slab, 2 runs (80 atoms): 39 to 423 s each on 16 vCPUs (AMD EPYC).", "RPBE single point of a clean slab, with the search for lower states, in the DFT code (80 atoms): 300 s on 16 vCPUs (AMD EPYC).", "RPBE states of a free atom in the DFT code (1 atoms): 13 s on 8 vCPUs (AMD EPYC).", "RPBE points that settle a minimum, and its search for lower states, in the DFT code, 3 runs (81 atoms): 847 to 1,334 s each on 16 vCPUs (AMD EPYC 9755, Intel Xeon).", "RPBE points that settle a saddle, and its search for lower states, in the DFT code, 4 runs (81 atoms): 664 to 2,138 s each on 16 vCPUs (AMD EPYC, Intel Xeon)."]}